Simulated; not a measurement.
{"title": "Ligand's substitution by a radical, on α-cristobalite SiO₂(101) with 4.9 single silanols per nm²: first SiMe₂(NMe₂)₂ binds at O–H and loses NMe₂ as HNMe₂; and in this step the radical OH replaces the grafted group's Me, which leaves as a radical", "sort": "ligand's substitution by a radical", "process": "Steps of this sort occur in a plasma's half-cycle of atomic layer deposition. These molecules and this surface are one of many combinations that were calculated for comparison, and need not be a working process.", "equation": "O–SiMe₂(NMe₂)* + OH → O–SiMe(NMe₂)(OH)* + Me", "notation": "A star marks what is bound to the surface. The atoms before a grafted atom count the surface's hydrogens that its ligands have taken, and it may be bonded to more. Me is methyl and NMe₂ is dimethylamido.", "surface": "α-cristobalite SiO₂(101) with 4.9 single silanols per nm², carrying the product of O–H* + SiMe₂(NMe₂)₂ → O–SiMe₂(NMe₂)* + HNMe₂. Its Si atom is bonded to one O of the face's own", "molecules": ["SiMe₂(NMe₂)₂, bis(dimethylamino)dimethylsilane", "OH, hydroxyl radical"], "series": [{"series": "on α-cristobalite SiO₂(101) with 4.9 single silanols per nm²: first a precursor of Si binds at O–H and loses NMe₂ as HNMe₂; and in this step the radical OH replaces the grafted group's Me, which leaves as a radical", "what_changes": "the rest of the precursor", "here": "SiMe₂(NMe₂)₂"}, {"series": "on α-cristobalite SiO₂(101) with 4.9 single silanols per nm²: first SiMe₂(NMe₂)₂ binds at O–H and loses NMe₂ as HNMe₂; and in this step the radical OH replaces the grafted group's L, which leaves as a radical", "what_changes": "which ligand L reacts", "here": "Me"}, {"series": "on α-cristobalite SiO₂(101) with 4.9 single silanols per nm²: first SiMe₂(NMe₂)₂ binds at O–H and loses NMe₂ as HNMe₂; and in this step the radical R replaces the grafted group's Me, which leaves as a radical", "what_changes": "the radical R", "here": "OH"}], "method": {"slab": "The slab was cut from the bulk crystal, with two sheets of tetrahedra. Its lowest layers are held at the bulk's places, and their cut bonds are capped with H. Its top was annealed with the learned potential PET-MAD-S 1.6, and r²SCAN+rVV10 then chose among several forms. The cell has r²SCAN+rVV10's own lattice constants. For this record DFT relaxed all but the 40 held atoms of the slab's 129 (Si₃₃C₄H₂₇NO₆₄), in a periodic cell of 12.86 by 12.86 Å at 99° (1.63 nm²) that is 25 Å high.", "dft": "Plane-wave PAW DFT in our DFT code, with a cutoff of 540 eV (around which the plane waves fade out), the Γ point alone, Gaussian smearing of 0.01 eV and a dipole correction. Each gas is one molecule in a box, at the same cutoff. Structures were converged on r²SCAN+rVV10's own forces, to 0.03 eV/Å unless a doubt says otherwise, by our optimiser, in which a learned potential only chooses the next point. Each energy is then a single point with a search for lower electronic states, magnetic ones included. The values in HSE06-D3(BJ), rev-vdW-DF2, RPBE and ωB97M-V are such single points on r²SCAN+rVV10's structures, and not those methods' own minima or saddles. RPBE has no dispersion term, so can put a state that dispersion binds, as it does a large adsorbed molecule, far too high.", "search": "Paths were searched with the potential PET-MAD (PET-MAD-S 1.6, learned from r²SCAN without spin), with D3(BJ) added. From 2 choices of reacting atoms it relaxed 224 poses with the bonds half made, tried to climb from 37 of them to saddles, and drove the bonds from 52 other starts, and found 1 path. One of the lowest paths was then tried in DFT. A path, or another reaction altogether, may exist.", "zero_point_terms": "They are harmonic, from the vibrations of 13 atoms at and around the reacting bonds, with all the others held. Each is for r²SCAN+rVV10's own states, and needn't suit a method whose value is between others.", "warnings": "The optimiser's points go through the program's interface for dynamics, which can warn of a trajectory's energy whenever the search jumps to an unrelated structure. A real change of electronic state at a given structure shows against its single point, and is then listed as a doubt."}, "known_errors": ["This sort of step hasn't been checked against measurements. Where 17 of our saddles' energies from the gas were set against experiments, mostly for small molecules on silicon and metals, r²SCAN+rVV10 was off by 0.38 eV on average (70% of their mean size), and too low in 16. On the same structures the error was 0.30 eV (55%) in rev-vdW-DF2, 0.28 eV (51%) in RPBE.", "In 97 random steps of this kind, searched with one potential, a second search with twice the tries found a path more than 0.1 eV lower, or one with no barrier, in 16, where barriers averaged 0.9 eV. Three slower ones hadn't ended, and neither search can find a mechanism that wasn't among its routes.", "On our structures, mostly of non-metals, VASP's single points repeated 133 of r²SCAN+rVV10's barriers to 0.008 eV on average (1% of their mean size), and 159 reaction energies to 0.012 eV (1%). A finer k-mesh moved such values by under 0.01 eV on average (under 1%), and by 0.17 eV at most.", "Energies are electronic ones, extrapolated to no smearing, with no zero-point, thermal or entropy terms and no spin–orbit coupling. They hold for this slab and coverage, and the slab's size wasn't varied for this case."], "doubts": ["Some of these results are doubtful; see the notes after them."], "reacting_bonds": {"where_the_product's_search_began": "at the grafted Si", "bonds_to_form": ["Si112–O130"], "bonds_to_break": ["Si112–C113"]}, "outcome": "No path for this step was found, so the barrier is unknown. One search ended thus: “The path has a hump, at which no saddle was found.” The product is the lowest that a separate search with the potential found, relaxed by DFT.", "values": [{"quantity": "barrier", "definition": "No path was found.", "eV": null}, {"quantity": "reaction energy", "definition": "The energy of the products apart less that of the reactants apart. It's negative where the step releases energy.", "eV": {"r²SCAN+rVV10": -2.0, "HSE06-D3(BJ)": -1.81, "rev-vdW-DF2": -1.9, "RPBE": -1.76, "ωB97M-V": -1.9}, "agreement": "The slab's 4 methods with dispersion agree on the sign, and span 0.19 eV, or 9% of r²SCAN+rVV10's value. RPBE, without dispersion, has the same sign as r²SCAN+rVV10.", "zero_point_term_to_add_eV": {"r²SCAN+rVV10": -0.01}}], "states": {"about": "All of these are r²SCAN+rVV10's, unless a key names another method. An atom's number is its place in the cell, and a bonded neighbour is any atom within about 1.3 times the sum of the covalent radii, which at a saddle can be a mere contact. Stiff vibrations are the harmonic ones above 1300 cm⁻¹, of the atoms around the reacting bonds alone. Atoms' moments are Hirshfeld's. A slab's gap and edges are those of the whole thin slab at its k-points, surface states and underside included, so they aren't the material's own. Where a molecule has no bound empty level, its LUMO is a state of its box. The dipole is the whole cell's, and is positive where its positive end is on top.", "in_order": [{"state": "the surface before the step", "is": "a minimum", "lengths_Å": {"Si112–C113": 1.85}, "bonded_neighbours_Å": {"Si112": "O105 1.64, N122 1.76, C113 1.85, C117 1.85", "C113": "H114 1.09, H116 1.09, H115 1.09, Si112 1.85"}, "bader_charges_e": {"Si112": 3.11, "C113": -0.79}, "gap_eV": {"r²SCAN+rVV10": 5.12, "HSE06-D3(BJ)": 5.95}, "band_edges_from_the_vacuum_eV": {"r²SCAN+rVV10": {"highest_filled": -6.12, "lowest_empty": -1.0}, "HSE06-D3(BJ)": {"highest_filled": -6.81, "lowest_empty": -0.86}}, "dipole_e_Å": 0.48}, {"state": "the arriving gas", "is": "a molecule of HO", "stiff_vibrations_per_cm": [3717], "bonded_neighbours_Å": {"O130": "H131 0.97"}, "bader_charges_e": {"O130": -0.56}, "moments_muB": {"molecule": 1.0, "O130": 0.96}, "homo_lumo_gap_eV": {"r²SCAN+rVV10": 2.34, "HSE06-D3(BJ)": 4.1}}, {"state": "the surface after the step", "is": "a minimum", "lengths_Å": {"Si112–O130": 1.65}, "stiff_vibrations_per_cm": [1451, 1452, 3029, 3105, 3115, 3583], "bonded_neighbours_Å": {"Si112": "O105 1.62, O130 1.65, N122 1.73, C117 1.84", "O130": "H131 0.97, Si112 1.65"}, "bader_charges_e": {"Si112": 3.21, "O130": -1.46}, "gap_eV": {"r²SCAN+rVV10": 4.78, "HSE06-D3(BJ)": 5.65}, "band_edges_from_the_vacuum_eV": {"r²SCAN+rVV10": {"highest_filled": -5.95, "lowest_empty": -1.17}, "HSE06-D3(BJ)": {"highest_filled": -6.64, "lowest_empty": -0.99}}, "dipole_e_Å": 0.27}, {"state": "the leaving gas", "is": "a molecule of CH₃", "stiff_vibrations_per_cm": [1402, 1403, 3116, 3293, 3295], "bonded_neighbours_Å": {"C113": "H115 1.08, H114 1.08, H116 1.08"}, "bader_charges_e": {"C113": -0.1}, "moments_muB": {"molecule": 1.0, "C113": 0.82}, "homo_lumo_gap_eV": {"r²SCAN+rVV10": 3.84, "HSE06-D3(BJ)": 4.4}}]}, "structures": {"about": "Positions in Å of the reacting groups and the atoms that hold them, with the vacuum along +z. The slab is periodic in its plane, so two bonded atoms may be printed a cell apart. The minima and saddles are r²SCAN+rVV10's.", "the surface before the step": "O105 4.87 11.58 14.19; Si112 4.33 11.88 15.71; C113 4.10 13.70 15.97; H114 3.88 13.95 17.01; H115 5.02 14.21 15.69; H116 3.29 14.10 15.35; C117 5.55 11.12 16.88; N122 2.76 11.07 15.82", "the surface after the step": "O105 4.91 11.75 14.29; Si112 4.55 10.84 15.58; C117 4.08 11.94 16.98; N122 5.93 9.83 15.83; O130 3.25 9.87 15.28; H131 3.47 9.10 14.72"}, "notes_on_the_results": {"doubts": ["One of the potential's lowest adsorbed complexes reacted as DFT relaxed it, by this step or another, so there may be a way with no barrier, or a deeper well before the saddle."]}, "run_times": ["search for the lowest product with the learned potential PET-MAD and D3(BJ), 2 runs (131 to 139 atoms): 567 to 748 s each on 16 vCPUs (AMD EPYC, Intel Xeon).", "first guesses at the step's saddles with the learned potential PET-MAD and D3(BJ) (139 atoms): 473 s on 16 vCPUs (AMD EPYC).", "relaxations with a learned potential, and not DFT (129 atoms): 60 s on one shared H100.", "checks of the proposed structures with the learned potential PET-MAD and D3(BJ) (139 atoms): 62 s on 8 vCPUs (AMD EPYC).", "r²SCAN+rVV10 relaxation in our DFT code, with the learned potential PET-MAD choosing the steps, 12 runs (112 to 131 atoms): 32 to 593 s each on 16 vCPUs (AMD EPYC, Intel Xeon).", "r²SCAN+rVV10 single point in our DFT code, with a search for lower electronic states, 17 runs (112 to 131 atoms): 43 to 886 s each on 16 vCPUs (AMD EPYC, Intel Xeon).", "r²SCAN+rVV10 relaxation of a molecule in our DFT code, with the learned potential PET-MAD choosing the steps, 3 runs (2 to 27 atoms): 30 to 101 s each on 8 vCPUs (AMD EPYC, AMD EPYC 9755).", "r²SCAN+rVV10 single point of a molecule in our DFT code, with a search for lower electronic states, 3 runs (2 to 27 atoms): 20 to 70 s each on 8 vCPUs (AMD EPYC, AMD EPYC 9755).", "search for the step's paths with the learned potential PET-MAD and D3(BJ) (131 atoms): 11,700 s on 16 vCPUs (AMD EPYC).", "r²SCAN+rVV10 search for saddles and their ends in our DFT code, with the learned potential PET-MAD choosing the steps, 2 runs (131 atoms): 6,436 to 10,177 s each on 16 vCPUs (AMD EPYC).", "rev-vdW-DF2 single point of a molecule in our DFT code, with a search for lower electronic states, 2 runs (2 to 4 atoms): 20 to 26 s each on 8 vCPUs (AMD EPYC, AMD EPYC 9755).", "RPBE single point of a molecule in our DFT code, with a search for lower electronic states, 2 runs (2 to 4 atoms): 9 to 15 s each on 8 vCPUs (AMD EPYC, AMD EPYC 9755).", "HSE06-D3(BJ) single point of a molecule in our DFT code, with a search for lower electronic states, 2 runs (2 to 4 atoms): 11 to 33 s each on 8 vCPUs (AMD EPYC, AMD EPYC 9755).", "ωB97M-V single point of a molecule in our DFT code, with a search for lower electronic states, 2 runs (2 to 4 atoms): 33 to 56 s each on 8 vCPUs (AMD EPYC, AMD EPYC 9755).", "rev-vdW-DF2 single point in our DFT code, with a search for lower electronic states, 2 runs (127 to 129 atoms): 44 to 48 s each on 16 vCPUs (AMD EPYC, AMD EPYC 9R45).", "RPBE single point in our DFT code, with a search for lower electronic states, 2 runs (127 to 129 atoms): 42 to 96 s each on 16 vCPUs (AMD EPYC, Intel Xeon).", "HSE06-D3(BJ) single point in our DFT code, with a search for lower electronic states (129 atoms): 18 s on one H200.", "ωB97M-V single point in our DFT code, with a search for lower electronic states (129 atoms): 28 s on one H200.", "HSE06-D3(BJ) single point in our DFT code, with a search for lower electronic states (127 atoms): 203 s on 16 vCPUs (AMD EPYC).", "ωB97M-V single point in our DFT code, with a search for lower electronic states (127 atoms): 459 s on 16 vCPUs (AMD EPYC).", "r²SCAN+rVV10 force constants by finite differences in our DFT code, 7 runs (127 to 131 atoms): 427 to 3,213 s each on 16 vCPUs (AMD EPYC, Intel Xeon).", "r²SCAN+rVV10 force constants by finite differences in our DFT code, 2 runs (2 to 4 atoms): 64 to 266 s each on 8 vCPUs (AMD EPYC, AMD EPYC 9755).", "rev-vdW-DF2 single points on 5 structures in our DFT code, with a search for lower electronic states (131 atoms): 862 s on 16 vCPUs (Intel Xeon).", "RPBE single points on 5 structures in our DFT code, with a search for lower electronic states (131 atoms): 399 s on 16 vCPUs (Intel Xeon).", "HSE06-D3(BJ) single points on 5 structures in our DFT code, with a search for lower electronic states (131 atoms): 2,866 s on 16 vCPUs (Intel Xeon)."]}